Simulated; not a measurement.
{"formula": "Mg4In3", "space_group": "I4/mmm", "property": "electric field gradients and quadrupole couplings", "method": {"name": "r²SCAN", "program": "dft", "known_error": "In our tests on 74 crystals, 83 quadrupole couplings of various elements lay typically 10% from the measured ones, and within 25% four times in five, though small ones can be far off."}, "notes": ["The gradients are for atoms at rest. Vzz is the tensor's principal value of largest size. A coupling is the size of eQVzz/h, for the isotope's tabulated quadrupole moment Q (Stone, IAEA, INDC(NDS)-0833, 2021). A site's number counts its element's sites in the structure's order.", "Spin–orbit coupling is left out, which can move the gradients at and beside In. In our tests it moved some heavy elements' by next to nothing, and Bi's in Bi₂Se₃ by over half."], "caution": "Some of these results are doubtful; see the notes after them.", "values": {"sites": {"Mg1": {"Vzz_1e21_V_per_m2": -0.53, "asymmetry": 0.0, "isotope": "25Mg", "quadrupole_coupling_size_MHz": 2.53, "highest_NQR_line_MHz": 0.759}, "Mg2": {"Vzz_1e21_V_per_m2": -0.76, "asymmetry": 0.0, "isotope": "25Mg", "quadrupole_coupling_size_MHz": 3.68, "highest_NQR_line_MHz": 1.1}, "In1": {"Vzz_1e21_V_per_m2": -8.15, "asymmetry": 0.0, "Vzz_axis": "along c (towards a neighbouring Mg)", "isotope": "115In", "quadrupole_coupling_size_MHz": 152, "highest_NQR_line_MHz": 25.4}, "In2": {"Vzz_1e21_V_per_m2": -9.65, "asymmetry": 0.0, "Vzz_axis": "along c (towards a neighbouring Mg)", "isotope": "115In", "quadrupole_coupling_size_MHz": 180, "highest_NQR_line_MHz": 30.0}}}, "structure": {"cell": {"a": 3.923, "c": 21.281}, "sites": [["Mg", "4e", 0, 0, 0.1448], ["Mg", "4e", 0, 0, 0.4293], ["In", "2a", 0, 0, 0], ["In", "4e", 0, 0, 0.288]], "relaxed_in": "r²SCAN", "starting_structure": "a calculated one from the Alexandria database"}, "ground_state": {"method": "r²SCAN", "program": "dft", "energy_above_hull_meV_per_atom": 64, "magnetic_order": "none"}, "notes_on_the_results": {"notes": ["By Löwdin's projections, In1's p orbital along the axis of Vzz holds 1.25 electrons, and the two across it 0.99 each on average; In2's p orbital along the axis of Vzz holds 1.09 electrons, and the two across it 0.77 each on average. These counts move charge from anions to cations, so they compare only between sites with like neighbours, and to about 0.03 electron. In our tests such counts followed large changes of a gradient, but not always those of about 10%.", "At Mg1 and Mg2, a coarser mesh of k-points may change the gradient by up to a quarter, or by 0.04 × 10²¹ V/m² where it is small.", "The remaining notes are on the crystal's structure and ground state.", "Another structure of this formula, one from Alexandria in space group Immm, lies 55 meV per atom below the crystal."]}, "run_times": {"this_property": ["r²SCAN single point with electric field gradients (7 atoms, 2,700 k-points): 11 s on 16 vCPUs (Intel Xeon).", "r²SCAN single point with electric field gradients (7 atoms, 1,152 k-points): 30 s on 4 vCPUs (Intel Xeon).", "r²SCAN single point (7 atoms, 675 k-points): 23 s on 4 vCPUs (Intel Xeon).", "Together these used 6.5 vCPU-minutes."]}}